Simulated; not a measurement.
{"formula": "Ag3NSeO3", "space_group": "R3c", "property": "self-trapping of a carrier as a small polaron", "of": {"carrier": "hole"}, "method": {"name": "r²SCAN supercell at one k-point, searched from several distortions in PBEsol, with the carrier's self-interaction avoided by taking its energy from an orbital of the distorted, neutral cell and its forces from a run with a twentieth of it", "program": "VASP 6.6.1, with our DFT code for the permittivities", "known_error": "In 34 cases in oxides and halides, of which only three were free holes, it agreed with measurement on whether a carrier traps itself."}, "notes": ["A starting distortion around a single atom was calculated for Ag, O and N, and for no other element.", "The remaining notes are on the crystal's structure and ground state.", "r²SCAN puts Cu's and Ag's filled d levels too high, so such a compound's gap is typically 0.8 to 1.5 eV too narrow, and can close."], "values": {"trapping_energy_eV": 0.0}, "structure": {"cell": {"a": 8.462, "c": 11.555}, "sites": [["Ag", "18b", 0.0609, 0.2614, 0], ["N", "6a", 0, 0, 0.068], ["Se", "6a", 0, 0, 0.2174], ["O", "18b", 0.0733, 0.2086, 0.2726]], "relaxed_in": "r²SCAN", "starting_structure": "a measured one from the Crystallography Open Database"}, "ground_state": {"method": "r²SCAN", "program": "our DFT code", "energy_above_hull_meV_per_atom": 327, "magnetic_order": "none"}, "notes_on_the_results": {"notes": ["The supercell has 64 atoms, and its images lie 10.5 Å apart. In that cell, at one mean-value k-point, away from Γ, VASP relaxed five starting distortions with PBEsol, in which none bound the hole, and then the likeliest of them with r²SCAN. In r²SCAN, at that k-point, the undistorted cell's highest filled orbital is 65% on Ag, 17% on N and 16% on O, counting only what lies within spheres about the atoms.", "No self-trapped hole was found. From the likeliest starting structure it spread too far to count as localised in both functionals, even when the forces that it exerts on the atoms were artificially increased. So the trapping energy is given as 0. A large polaron, wider than the cell, isn't ruled out."]}, "run_times": {"this_property": ["Our DFT code, r²SCAN single point (16 atoms, 50 k-points): 12 s on 4 vCPUs (AMD EPYC).", "Our DFT code, r²SCAN DFPT Γ-point phonons, permittivity and Born charges with their ground state (16 atoms, 108 k-points, further k-points of its own for the field's response): 1.9 min on 16 vCPUs (AMD EPYC).", "pydefect, finite-size charge corrections: 3 s on 4 vCPUs (AMD EPYC)."]}}